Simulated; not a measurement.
{"formula": "Sr3Sn2O7", "space_group": "Cmcm", "property": "Raman spectrum", "method": {"name": "harmonic modes at Γ, from force constants, Born charges and Raman tensors by perturbation theory in r²SCAN, with Placzek's formula for a powder's areas at 532 nm and 300 K, off resonance", "program": "The DFT code, with our own scripts for the modes, their symmetries and their areas", "known_error": "In our tests on 40 insulators, half of 110 measured Raman lines were met within 1.4%, and nine in ten within 7%; none of those crystals had an imaginary mode at Γ."}, "notes": ["Strongest means of largest area. Widths aren't calculated, and a narrow line may stand taller.", "A mode whose frequency is imaginary or zero has no Raman strength.", "Only a few kinds of bond are examined in naming a mode's motion, so it may also stretch others.", "A negative frequency is an imaginary one.", "The values leave out spin–orbit coupling.", "The remaining notes are on the crystal's structure and ground state.", "The gap in r²SCAN is typically 20 to 30% too narrow, by our tests."], "caution": "Some of these results are doubtful; see the notes after them.", "values": {"lines_allowed_by_symmetry": 36, "strongest_line_cm-1": null, "strongest_line_percent_of_area": null, "strongest_line_efficiency_1e-9_per_cm_per_sr": null, "total_efficiency_1e-9_per_cm_per_sr": null, "lines": [{"frequency_cm-1": -21, "symmetry": "B2g", "area_percent_of_strongest": null, "kinetic_energy_and_motion": "O 66%, Sr 34%"}, {"frequency_cm-1": 41, "symmetry": "B3g", "area_percent_of_strongest": null, "kinetic_energy_and_motion": "O 63%, Sr 36%"}, {"frequency_cm-1": 84, "symmetry": "B1g", "area_percent_of_strongest": null, "kinetic_energy_and_motion": "Sr 45%, Sn 38%, O 17%"}, {"frequency_cm-1": 94, "symmetry": "B2g", "area_percent_of_strongest": null, "kinetic_energy_and_motion": "Sn 42%, O 33%, Sr 25%"}, {"frequency_cm-1": 96, "symmetry": "B3g", "area_percent_of_strongest": null, "kinetic_energy_and_motion": "Sr 88%"}, {"frequency_cm-1": 115, "symmetry": "B1g", "area_percent_of_strongest": null, "kinetic_energy_and_motion": "Sr 93%"}, {"frequency_cm-1": 120, "symmetry": "Ag", "area_percent_of_strongest": null, "kinetic_energy_and_motion": "Sr 83%"}, {"frequency_cm-1": 128, "symmetry": "Ag", "area_percent_of_strongest": null, "kinetic_energy_and_motion": "Sr 80%, O 19%"}, {"frequency_cm-1": 132, "symmetry": "B2g", "area_percent_of_strongest": null, "kinetic_energy_and_motion": "O 43%, Sr 32%, Sn 25%"}, {"frequency_cm-1": 145, "symmetry": "B1g", "area_percent_of_strongest": null, "kinetic_energy_and_motion": "Sr 71%, Sn 24%"}, {"frequency_cm-1": 150, "symmetry": "B3g", "area_percent_of_strongest": null, "kinetic_energy_and_motion": "Sr 58%, O 41%"}, {"frequency_cm-1": 159, "symmetry": "B1g", "area_percent_of_strongest": null, "kinetic_energy_and_motion": "Sr 65%, Sn 30%"}, {"frequency_cm-1": 170, "symmetry": "Ag", "area_percent_of_strongest": null, "kinetic_energy_and_motion": "Sr 67%, O 32%"}, {"frequency_cm-1": 179, "symmetry": "Ag", "area_percent_of_strongest": null, "kinetic_energy_and_motion": "Sn 59%, O 27%"}, {"frequency_cm-1": 191, "symmetry": "B1g", "area_percent_of_strongest": null, "kinetic_energy_and_motion": "Sn 72%, Sr 22%"}, {"frequency_cm-1": 213, "symmetry": "Ag", "area_percent_of_strongest": null, "kinetic_energy_and_motion": "O 42%, Sr 37%, Sn 20%"}, {"frequency_cm-1": 213, "symmetry": "B3g", "area_percent_of_strongest": null, "kinetic_energy_and_motion": "O 56%, Sn 40%"}, {"frequency_cm-1": 223, "symmetry": "B2g", "area_percent_of_strongest": null, "kinetic_energy_and_motion": "O 84%"}, {"frequency_cm-1": 259, "symmetry": "B2g", "area_percent_of_strongest": null, "kinetic_energy_and_motion": "O 80%, Sn 20%"}, {"frequency_cm-1": 260, "symmetry": "Ag", "area_percent_of_strongest": null, "kinetic_energy_and_motion": "Sn 54%, O 32%"}, {"frequency_cm-1": 274, "symmetry": "B1g", "area_percent_of_strongest": null, "kinetic_energy_and_motion": "O 83%"}, {"frequency_cm-1": 287, "symmetry": "B3g", "area_percent_of_strongest": null, "kinetic_energy_and_motion": "O 89%"}, {"frequency_cm-1": 295, "symmetry": "B1g", "area_percent_of_strongest": null, "kinetic_energy_and_motion": "O 96%"}, {"frequency_cm-1": 339, "symmetry": "B3g", "area_percent_of_strongest": null, "kinetic_energy_and_motion": "O 47%, Sn 42%"}, {"frequency_cm-1": 348, "symmetry": "Ag", "area_percent_of_strongest": null, "kinetic_energy_and_motion": "O 73%, Sn 25%"}, {"frequency_cm-1": 361, "symmetry": "B3g", "area_percent_of_strongest": null, "kinetic_energy_and_motion": "O 97%"}, {"frequency_cm-1": 389, "symmetry": "B1g", "area_percent_of_strongest": null, "kinetic_energy_and_motion": "O 99%"}, {"frequency_cm-1": 396, "symmetry": "Ag", "area_percent_of_strongest": null, "kinetic_energy_and_motion": "O 94%"}, {"frequency_cm-1": 427, "symmetry": "Ag", "area_percent_of_strongest": null, "kinetic_energy_and_motion": "O 86%"}, {"frequency_cm-1": 504, "symmetry": "B1g", "area_percent_of_strongest": null, "kinetic_energy_and_motion": "O 98%; stretches Sn–O"}, {"frequency_cm-1": 534, "symmetry": "B2g", "area_percent_of_strongest": null, "kinetic_energy_and_motion": "O 100%; stretches Sn–O"}, {"frequency_cm-1": 594, "symmetry": "B1g", "area_percent_of_strongest": null, "kinetic_energy_and_motion": "O 95%; stretches Sn–O"}, {"frequency_cm-1": 598, "symmetry": "Ag", "area_percent_of_strongest": null, "kinetic_energy_and_motion": "O 92%; stretches Sn–O"}, {"frequency_cm-1": 648, "symmetry": "B2g", "area_percent_of_strongest": null, "kinetic_energy_and_motion": "O 95%; stretches Sn–O"}, {"frequency_cm-1": 661, "symmetry": "B1g", "area_percent_of_strongest": null, "kinetic_energy_and_motion": "O 95%; stretches Sn–O"}, {"frequency_cm-1": 768, "symmetry": "B1g", "area_percent_of_strongest": null, "kinetic_energy_and_motion": "O 100%; stretches Sn–O"}], "optical_modes_by_where_symmetry_allows_them": {"Raman": "10Ag + 12B1g + 7B2g + 7B3g", "infrared": "8B1u + 11B2u + 9B3u", "neither Raman nor infrared": "5Au"}, "mean_electronic_permittivity": 3.76}, "structure": {"cell": {"a": 20.539, "b": 5.798, "c": 5.722}, "sites": [["Sr", "4c", 0, 0.2468, 0.25], ["Sr", "8g", 0.1868, 0.2387, 0.25], ["Sn", "8g", 0.0985, 0.7489, 0.25], ["O", "4c", 0, 0.6836, 0.25], ["O", "8e", 0.0843, 0, 0], ["O", "8e", 0.3898, 0, 0], ["O", "8g", 0.197, 0.8036, 0.25]], "relaxed_in": "r²SCAN", "starting_structure": "a calculated one from the Materials Project"}, "ground_state": {"method": "r²SCAN", "program": "dft", "energy_above_hull_meV_per_atom": 1, "magnetic_order": "none"}, "notes_on_the_results": {"notes": ["Its lines under 50 cm⁻¹ aren't counted among the strongest, in the shares or in the efficiencies. They lie close to the laser's own line, and their areas go nearly as the inverse square of an unsure frequency. As calculated, and in percent of the strongest line above 50 cm⁻¹, the area is 13 at 41 cm⁻¹.", "By the unsettled areas, the line of largest area above 50 cm⁻¹, at 598 cm⁻¹ and of symmetry Ag, has an efficiency of 84.0 × 10⁻⁹ per cm and steradian, and 47% of the area of all the lines above 50 cm⁻¹. Together, they have 179 × 10⁻⁹ per cm and steradian.", "No strongest line or area counts as a value, since the structure is unstable as calculated.", "In the vibration at 598 cm⁻¹, with the largest move of an atom taken as 0.1 Å, the first-order changes of length include −0.01 to +0.11 Å for Sn–O (2.05 to 2.06 Å long) and −0.10 to +0.01 Å for Sr–O (2.42 to 2.90 Å long, and changing most at 2.42).", "An imaginary frequency means that in r²SCAN the crystal would distort along that vibration. Moving the atoms along the vibration at 55i cm⁻¹ would lower the space group to Cmc2_1.", "An imaginary mode, B1u at 55i cm⁻¹, isn't Raman-active, and so isn't among the lines.", "Its harmonic spectrum, by frozen waves, has a mode of 55i cm⁻¹ at Γ, so the crystal may distort at 0 K, and all of this is for the undistorted structure."]}, "run_times": {"this_property": ["r²SCAN DFPT Γ-point phonons, permittivity and Born charges with their ground state (24 atoms, 32 k-points, further k-points of its own for the field's response): 40 s on 16 vCPUs (AMD EPYC).", "r²SCAN DFPT Raman tensors and χ⁽²⁾ with their ground state (24 atoms, 3×3×3 k-mesh, 5×5×5 k-mesh for the density and further k-points of its own for the field's response): 1.7 min on 16 vCPUs (AMD EPYC).", "Together these used 37 vCPU-minutes."]}}